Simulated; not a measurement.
{"material": "amorphous SiO₂/largely crystalline HfO₂ with an oxide layer of 50% Ce and 50% Yb, at 3.6×10¹⁴ cations/cm²", "family": "thinner and thicker dipole layers between amorphous silica and largely crystalline hafnia", "design": {"dopant": "Ce", "codopant": "Yb", "share": 50, "cations": 4}, "added_cations_1e14_per_cm2": {"Ce": 1.81, "Yb": 1.81}, "method": "Learned potentials made this structure. NEP89 quenched the two films, and PET-MAD relaxed them, and then, with every mass set to 25 u, melted the middle of the stack at 5000 K, held it at 3200 K for 4.5 ps, cooled it to 1400 K in 9 ps and then to 100 K, and relaxed it. r²SCAN in VASP at 420 eV (PAW, Γ point, dipole correction) then relaxed it for up to 12 steps, towards 0.12 eV/Å. Atoms tagged 0 stayed where the potentials put them, and those tagged 2 moved as one body. A threshold shift is the vacuum step of a blank, which is the same stack with a layer of HfO₂, less this stack's. The learned potential is poor for open 4f shells, so it melted Lu in place of Yb, and only the DFT relaxation tells the two apart. There Yb is trivalent, with its 4f electrons held in the core, so their levels are left out of the gap. Our DFT code has no PAW file of Eu, Gd or Yb with 4f in the core, so VASP calculated these cells. The undoped ones are our DFT code's. The blank's layer has as many cations as this one. What HSE06 adds to the blank is taken from a blank with eight. No cell was tested for whether bonds still join the silica to the hafnia.", "check_against_measurements": "At this dose the method failed its check. With La, Al and Y, mean shifts from the blank were 0.165 V off, where predicting no shift gives 0.166, though the three came out in the measured order. From the stack with no layer, which wasn't the check's zero, they were 0.05 V off. The measured values were interpolated or scaled from other doses, and the other elements and quantities are unchecked at this one. No measured shift was compared for Ce. No measured shift was compared for Yb.", "limits": "There is no silicon channel, gate metal or fixed charge, and the layer was put at the interface by hand. The potentials have no explicit long-range electrostatics. PET-MAD's energies favour large dipoles more than r²SCAN's do, so it probably exaggerates differences between layers. The slab's free faces can set its gap. The melt's height is fixed by an assumed volume for each oxide, which the added thickness mostly repeats.", "note": "This is one small glass. Its step scatters from glass to glass by 0.6 to 1.2 V, depending on the layer, so only the mean of many is a prediction. A state's shares are of its weight inside VASP's PAW spheres, and another division would give other shares.", "zero_of_the_shifts": "The blank only adds HfO₂ to HfO₂, which should shift nothing, yet its vacuum step lies 0.21 ± 0.05 V from that of the stack with no layer, for an unknown cause. So the zero of these shifts is unsure by about that much, and those from the blank were mostly more negative than the measured ones.", "threshold_shift_of_all_cells_V": {"mean": -0.228, "standard_error": 0.074, "cells": 122, "mean_from_the_stack_with_no_layer": -0.015}, "left_out_of_the_mean_because": "the gap was under 0.2 eV", "r2SCAN": {"vacuum_step_hafnia_less_silica_eV": -2.424, "slab_gap_eV": 0.102, "highest_filled_state_shares": {"Si": 0.01, "O": 0.97, "Hf": 0.0, "Yb": 0.02, "Ce": 0.0}, "lowest_empty_state_shares": {"Si": 0.0, "O": 0.01, "Hf": 0.0, "Yb": 0.0, "Ce": 0.98}, "threshold_shift_V": 0.865, "largest_force_left_eV_per_angstrom": 0.825, "dopants": {"Ce": {"effective_coordination_number": 4.24, "oxygen_bond_angstrom": 2.236, "share_of_its_oxygens_on_Si": 0.5, "share_of_its_oxygens_on_Hf": 0.75}, "Yb": {"effective_coordination_number": 4.22, "oxygen_bond_angstrom": 2.162, "share_of_its_oxygens_on_Si": 0.6, "share_of_its_oxygens_on_Hf": 0.5}}, "Si_O_Si_bridges": 37, "oxygens_on_one_Si": 22, "O_O_bonds": 0}, "structure_from_the_learned_potentials": {"cell_angstrom": [10.5, 10.5, 28.0], "elements": "Si O Si O Si O Si Si O O O Si O Si O O O Si O O O O Si O Si O O O O Si O O O O O O Si Si Si Si Si O O O O O Si O O O O O O O O O Si O O O Si Si O O O Si O Si O O Si Si O O Hf Hf O O Hf O Hf O O O O Hf Hf O Hf O Hf O O Hf O O O O O Hf O Hf O O O O Hf O O O O Hf O O Hf O O Hf Hf O O Hf O Hf Hf O Hf O O O Hf O O O Hf O O O O O O Hf Hf O Yb O O O Ce O Ce O O O Yb", "tags": "01010000111111011111110110011001001011101000011110000010000101001101001012122112212112211222111221112121111122121111221112221212122122122212122211111111111", "positions_angstrom": [[3.743, 9.258, 7.281], [5.075, 3.15, 11.101], [0.996, 9.025, 6.44], [3.524, 1.203, 10.65], [5.669, 6.847, 7.447], [3.729, 0.395, 7.495], [1.188, 6.043, 6.12], [9.689, 3.949, 5.889], [9.549, 1.8, 12.797], [6.966, 6.285, 13.33], [4.969, 4.277, 13.4], [8.729, 1.249, 9.388], [0.951, 7.597, 10.196], [1.565, 4.243, 10.803], [6.398, 7.084, 8.872], [7.034, 2.447, 12.605], [4.75, 1.759, 13.546], [7.193, 2.321, 15.957], [0.27, 4.535, 9.894], [9.134, 0.096, 10.376], [1.321, 5.164, 14.394], [5.624, 2.817, 15.957], [3.985, 4.706, 6.242], [1.121, 3.18, 11.949], [9.427, 10.061, 18.58], [5.349, 4.508, 5.316], [6.988, 3.467, 7.15], [8.624, 2.587, 10.392], [2.738, 7.331, 13.802], [10.188, 5.199, 8.555], [9.614, 4.097, 7.516], [1.549, 0.787, 12.605], [8.946, 6.193, 8.839], [3.477, 3.138, 6.48], [2.081, 5.526, 11.603], [4.702, 2.614, 8.562], [5.497, 2.909, 12.635], [8.145, 5.772, 12.365], [4.012, 2.624, 10.029], [4.295, 1.884, 7.177], [8.497, 2.79, 11.995], [2.595, 9.152, 6.132], [4.532, 5.652, 7.492], [8.241, 4.316, 5.184], [0.747, 9.041, 8.05], [2.725, 3.588, 9.895], [9.416, 7.178, 15.55], [8.058, 8.094, 10.495], [0.441, 7.576, 15.081], [8.18, 1.117, 6.145], [0.695, 7.567, 5.773], [9.844, 1.242, 8.155], [0.072, 10.287, 5.952], [0.232, 5.026, 5.303], [1.676, 9.987, 10.334], [2.716, 5.594, 5.717], [6.854, 4.629, 5.998], [5.634, 1.477, 6.365], [7.288, 1.22, 8.556], [8.825, 4.267, 12.58], [9.772, 1.103, 6.503], [0.627, 2.063, 12.984], [5.046, 8.304, 6.945], [3.22, 8.6, 8.674], [7.458, 5.6, 10.881], [7.712, 6.753, 9.756], [6.85, 6.189, 6.508], [1.712, 8.688, 9.315], [0.929, 5.877, 7.731], [10.278, 2.436, 5.705], [2.611, 0.164, 11.466], [7.044, 1.832, 7.06], [6.75, 7.814, 18.457], [3.084, 3.048, 20.804], [4.991, 0.109, 14.944], [1.835, 6.539, 22.39], [5.938, 4.794, 22.814], [0.702, 8.666, 12.749], [1.018, 6.628, 12.841], [0.688, 4.79, 22.816], [1.835, 3.042, 22.39], [2.797, 8.598, 15.917], [8.333, 3.041, 20.804], [5.106, 1.16, 19.141], [10.401, 2.742, 17.09], [9.747, 8.29, 21.286], [7.085, 3.042, 22.39], [4.981, 10.013, 16.982], [3.067, 9.137, 17.822], [0.69, 8.29, 22.81], [4.497, 8.294, 21.286], [5.612, 10.043, 21.0], [10.32, 10.29, 17.215], [2.148, 6.599, 15.823], [5.26, 8.851, 14.352], [0.69, 1.292, 22.813], [8.332, 6.545, 20.803], [7.994, 9.984, 17.762], [9.532, 6.674, 12.366], [1.995, 9.387, 14.058], [3.131, 4.795, 22.762], [6.766, 6.078, 19.187], [0.361, 6.538, 21.0], [7.422, 2.113, 17.577], [3.927, 5.629, 15.559], [4.466, 8.585, 19.153], [6.074, 9.745, 18.619], [0.764, 5.37, 16.872], [0.363, 3.042, 21.0], [3.081, 10.041, 20.802], [9.099, 5.702, 15.036], [9.748, 4.79, 21.287], [9.932, 4.819, 19.193], [2.958, 0.564, 15.142], [1.358, 1.249, 16.421], [3.35, 9.699, 12.517], [8.382, 1.295, 22.762], [1.834, 10.04, 22.387], [8.938, 10.202, 15.699], [0.277, 0.078, 14.912], [2.229, 0.362, 17.933], [9.748, 1.292, 21.286], [5.939, 1.292, 22.815], [7.083, 6.543, 22.389], [8.964, 3.079, 18.545], [3.132, 8.292, 22.76], [0.158, 6.587, 18.443], [3.132, 1.294, 22.755], [9.895, 8.588, 19.19], [8.379, 4.793, 22.758], [4.497, 4.793, 21.287], [5.02, 4.965, 19.133], [8.383, 8.293, 22.762], [8.332, 10.044, 20.805], [10.266, 4.154, 15.467], [5.611, 3.042, 21.002], [3.082, 6.542, 20.803], [5.94, 8.295, 22.813], [7.542, 4.542, 18.262], [0.359, 10.041, 21.0], [8.431, 3.117, 15.36], [4.5, 1.292, 21.284], [7.086, 10.042, 22.391], [5.611, 6.544, 20.999], [9.849, 8.808, 11.067], [9.301, 7.147, 17.171], [7.148, 0.77, 15.305], [2.896, 2.828, 16.716], [3.503, 3.507, 14.848], [8.504, 8.448, 15.079], [5.022, 3.003, 18.198], [1.918, 7.41, 17.944], [0.952, 2.596, 14.526], [9.538, 1.11, 19.204], [5.044, 6.744, 13.929]]}, "structure_after_r2SCAN": {"cell_angstrom": [10.5, 10.5, 28.0], "elements": "Si O Si O Si O Si Si O O O Si O Si O O O Si O O O O Si O Si O O O O Si O O O O O O Si Si Si Si Si O O O O O Si O O O O O O O O O Si O O O Si Si O O O Si O Si O O Si Si O O Hf Hf O O Hf O Hf O O O O Hf Hf O Hf O Hf O O Hf O O O O O Hf O Hf O O O O Hf O O O O Hf O O Hf O O Hf Hf O O Hf O Hf Hf O Hf O O O Hf O O O Hf O O O O O O Hf Hf O Yb O O O Ce O Ce O O O Yb", "tags": "01010000111111011111110110011001001011101000011110000010000101001101001012122112212112211222111221112121111122121111221112221212122122122212122211111111111", "positions_angstrom": [[3.743, 9.258, 7.281], [5.114, 3.2, 11.087], [0.996, 9.025, 6.44], [3.511, 1.296, 10.654], [5.669, 6.847, 7.447], [3.729, 0.395, 7.495], [1.188, 6.043, 6.12], [9.689, 3.949, 5.889], [9.633, 1.937, 12.784], [7.041, 6.363, 13.399], [5.03, 4.393, 13.357], [8.729, 1.307, 9.377], [0.968, 7.656, 10.249], [1.623, 4.343, 10.784], [6.398, 7.084, 8.872], [7.115, 2.58, 12.586], [4.851, 1.884, 13.576], [7.285, 2.462, 15.961], [0.296, 4.575, 9.911], [9.107, 0.179, 10.42], [1.407, 5.285, 14.397], [5.738, 3.033, 15.964], [3.985, 4.706, 6.242], [1.264, 3.273, 11.965], [9.52, 10.185, 18.581], [5.349, 4.508, 5.316], [6.988, 3.467, 7.15], [8.672, 2.671, 10.361], [2.792, 7.442, 13.809], [10.188, 5.199, 8.555], [9.614, 4.097, 7.516], [1.583, 0.855, 12.61], [8.946, 6.193, 8.839], [3.477, 3.138, 6.48], [2.119, 5.627, 11.603], [4.702, 2.614, 8.562], [5.573, 3.008, 12.608], [8.21, 5.877, 12.4], [4.032, 2.694, 10.015], [4.295, 1.884, 7.177], [8.58, 2.909, 11.963], [2.595, 9.152, 6.132], [4.532, 5.652, 7.492], [8.241, 4.316, 5.184], [0.747, 9.041, 8.05], [2.783, 3.705, 9.874], [9.513, 7.317, 15.58], [8.097, 8.137, 10.472], [0.543, 7.704, 15.113], [8.18, 1.117, 6.145], [0.695, 7.567, 5.773], [9.844, 1.242, 8.155], [0.072, 10.287, 5.952], [0.232, 5.026, 5.303], [1.694, 10.044, 10.314], [2.716, 5.594, 5.717], [6.854, 4.629, 5.998], [5.634, 1.477, 6.365], [7.288, 1.22, 8.556], [8.918, 4.38, 12.578], [9.772, 1.103, 6.503], [0.714, 2.171, 12.984], [5.046, 8.304, 6.945], [3.22, 8.6, 8.674], [7.486, 5.692, 10.936], [7.727, 6.785, 9.74], [6.85, 6.189, 6.508], [1.72, 8.715, 9.316], [0.929, 5.877, 7.731], [10.278, 2.436, 5.705], [2.624, 0.23, 11.445], [7.044, 1.832, 7.06], [6.85, 7.945, 18.451], [3.207, 3.161, 20.782], [5.061, 0.224, 14.951], [1.958, 6.653, 22.369], [6.061, 4.907, 22.792], [0.771, 8.771, 12.764], [1.086, 6.756, 12.824], [0.811, 4.904, 22.795], [1.958, 3.155, 22.369], [2.909, 8.711, 15.914], [8.456, 3.154, 20.783], [5.244, 1.287, 19.145], [10.508, 2.875, 17.084], [9.87, 8.403, 21.264], [7.208, 3.156, 22.369], [5.065, 10.152, 16.983], [3.164, 9.244, 17.807], [0.814, 8.404, 22.789], [4.62, 8.407, 21.264], [5.735, 10.157, 20.979], [10.396, 10.431, 17.211], [2.237, 6.743, 15.822], [5.34, 8.976, 14.355], [0.813, 1.406, 22.792], [8.455, 6.658, 20.782], [8.075, 10.126, 17.77], [9.585, 6.798, 12.413], [2.069, 9.495, 14.052], [3.254, 4.909, 22.741], [6.865, 6.227, 19.17], [0.484, 6.652, 20.979], [7.498, 2.266, 17.591], [4.005, 5.754, 15.542], [4.575, 8.717, 19.148], [6.155, 9.876, 18.602], [0.86, 5.496, 16.87], [0.486, 3.156, 20.978], [3.204, 10.155, 20.781], [9.197, 5.827, 15.088], [9.871, 4.903, 21.266], [10.054, 4.918, 19.193], [3.033, 0.667, 15.128], [1.436, 1.357, 16.403], [3.391, 9.788, 12.508], [8.505, 1.409, 22.74], [1.957, 10.154, 22.366], [9.01, 10.372, 15.704], [0.347, 0.206, 14.923], [2.325, 0.458, 17.894], [9.871, 1.406, 21.265], [6.062, 1.405, 22.794], [7.206, 6.656, 22.368], [9.074, 3.204, 18.531], [3.255, 8.406, 22.739], [0.276, 6.686, 18.433], [3.255, 1.407, 22.734], [10.004, 8.712, 19.19], [8.502, 4.907, 22.737], [4.62, 4.907, 21.265], [5.127, 5.054, 19.137], [8.506, 8.406, 22.741], [8.455, 10.157, 20.783], [10.375, 4.298, 15.463], [5.734, 3.156, 20.98], [3.205, 6.656, 20.782], [6.063, 8.408, 22.792], [7.67, 4.696, 18.28], [0.482, 10.154, 20.979], [8.556, 3.213, 15.373], [4.623, 1.406, 21.263], [7.209, 10.156, 22.37], [5.734, 6.658, 20.978], [9.874, 8.899, 11.091], [9.41, 7.268, 17.203], [7.193, 0.913, 15.317], [3.036, 2.938, 16.69], [3.582, 3.651, 14.798], [8.62, 8.606, 15.112], [5.124, 3.12, 18.17], [2.02, 7.532, 17.935], [1.055, 2.706, 14.526], [9.645, 1.242, 19.199], [5.097, 6.896, 13.899]]}, "run_times": ["melt and quench of 2 cells with the learned potential PET-MAD, 64 runs (155 atoms): 1,972 to 4,486 s each on 4 vCPUs (AMD EPYC, Intel Xeon).", "r²SCAN relaxation in VASP, 128 runs (155 atoms): 1,279 to 12,850 s each on 16 vCPUs (AMD EPYC, Intel Xeon).", "HSE06 single point in VASP, 4 runs (155 atoms): 1,274 to 2,523 s each on 16 vCPUs (AMD EPYC, Intel Xeon)."]}